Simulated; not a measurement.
{"formula": "Ba2RhIrSi2", "space_group": "P-4m2", "property": "relaxed structure and formation energy", "method": {"name": "r²SCAN+rVV10", "program": "dft", "known_error": "On layered crystals in our tests, it missed measured formation enthalpies by 0.08 eV per atom and volumes by 1.9% on average. Its competing phases and elements may have used any of our builds. Put on one zero, their energies agreed within 0.13 meV per atom in nine of ten, but about one magnetic run in fifty ended in another state."}, "notes": ["A learned potential took the relaxation's first steps, and DFT finished it. No distortion of lower symmetry was looked for, except any that an order of spins or orbitals brings, so the crystal may be unstable against one.", "In our tests the cohesive energies of 22 transition metals missed by 0.4 eV per atom on average, and a compound carries its elements' errors in proportion.", "The states at the Fermi level are averaged over about 0.1 eV.", "The formation energy is relative to bcc Ba, fcc Rh, fcc Ir and diamond Si.", "Our list of phases has no other structure of this formula, so none was compared."], "structure": {"cell": {"a": 4.107, "c": 9.801}, "sites": [["Ba", "2g", 0, 0.5, 0.2942], ["Rh", "1a", 0, 0, 0], ["Ir", "1b", 0.5, 0.5, 0], ["Si", "2g", 0, 0.5, 0.8779]], "relaxed_in": "r²SCAN+rVV10", "before_relaxation": {"source": "a calculated one from the Open Quantum Materials Database", "space_group": "P-4m2", "cell": {"a": 4.136, "c": 9.939}, "sites": [["Ba", "2g", 0, 0.5, 0.2928], ["Rh", "1a", 0, 0, 0], ["Ir", "1b", 0.5, 0.5, 0], ["Si", "2g", 0, 0.5, 0.8772]]}}, "values": {"formation_energy_eV_per_atom": -0.833, "energy_above_hull_meV_per_atom": 0, "cohesive_energy_eV_per_atom": 5.42, "band_gap_eV": 0.0, "states_at_fermi_level_per_eV_per_atom": 0.44, "unenhanced_sommerfeld_coefficient_mJ_per_K2_per_mol_of_atoms": 1.04, "density_g_per_cm3": 6.29, "volume_Å3_per_atom": 27.55, "magnetic_order": "antiferromagnetic", "kind_of_order_is_decided_in_this_method": false, "net_moment_μB_per_formula_unit": 0.0, "dimensions_of_bonding": 2, "is_polar": false, "nearest_neighbours_Å": {"Ir–Si": 2.38, "Rh–Si": 2.38, "Ba–Si": 3.36}, "neighbours": {"Ba": "4 Si at 3.36 Å, 2 Rh at 3.54 Å, 2 Ir at 3.54 Å and 4 Ba at 4.11 Å [1 more Si at 4.08 Å]", "Rh": "4 Si at 2.38 Å, 4 Ir at 2.90 Å and 4 Ba at 3.54 Å", "Ir": "4 Si at 2.38 Å, 4 Rh at 2.90 Å and 4 Ba at 3.54 Å", "Si": "2 Rh at 2.38 Å, 2 Ir at 2.38 Å and 4 Ba at 3.36 Å"}, "shortest_distances_of_other_pairs_Å": {"Si–Si": 3.76}, "lowest_mixture_of_other_formulas": [{"formula": "BaIrSi", "space_group": "Cmce", "share_of_atoms": 0.5, "formation_energy_eV_per_atom": -0.808, "structure_is_from": "Alexandria"}, {"formula": "BaRhSi", "space_group": "P4/nmm", "share_of_atoms": 0.5, "formation_energy_eV_per_atom": -0.84, "structure_is_from": "OQMD"}], "energy_above_that_mixture_meV_per_atom": -9}, "notes_on_the_results": {"notes": ["The hull is built from a list of measured and predicted phases of these elements, in the same method. Most of those were relaxed by a learned potential and then loosely by DFT, which in a few left the potential's cell as it was. Unlike the crystal, the competing phases and elements weren't searched for opposed orders of spins that no one atom holds, which could lower some of them.", "The strongest bonds, judged by their lengths, form layers, and the shortest contact between those is Ba–Ba at 4.97 Å.", "The relaxed crystal is itself among the listed phases, one from OQMD.", "The magnetic order is undecided, since the lowest states are too close to rank with confidence. Each spin is spread over several atoms or lies between them. The spin density's absolute value adds up to 0.72 μB per formula unit, and the moments within atomic spheres, without their signs, to 0.10. The state that counts as parallel spins has a net moment of 0.70 μB per formula unit. DFT often gives a metal weak moments that the real one lacks, so this one's may not be real.", "Its bands and formation energy have no values with spin–orbit coupling, since the run with it ended with other moments than the run without, which may or may not be the coupling's doing. Those runs have no gap, with the coupling or without it."]}, "run_times": {"relaxation_and_ground_state": ["The learned potential PET-MAD, first guess at the structure, which DFT may not use (6 atoms): 11 s on 4 vCPUs (AMD EPYC).", "r²SCAN+rVV10 single point, 24 runs: from 7 s (6 atoms, 100 k-points, spin-polarised, light settings) to 3.9 min (12 atoms, 64 k-points, spin-polarised, light settings) on 4 vCPUs, summing to 23 min.", "r²SCAN+rVV10 single point (12 atoms, 108 k-points, spin-polarised, light settings): 26 s on 16 vCPUs (AMD EPYC).", "r²SCAN+rVV10 relaxation, 3 runs (6 atoms): from 20 s (256 k-points, spin-polarised, 6 steps) to 29 s (576 k-points, spin-polarised, 5 steps) on 16 vCPUs (AMD EPYC), summing to 69 s.", "r²SCAN+rVV10 relaxation, 2 runs: 29 s (6 atoms, 256 k-points, 6 steps) and 2.9 min (12 atoms, 288 k-points, spin-polarised, 3 steps) on 4 vCPUs.", "r²SCAN+rVV10 single point (12 atoms, 108 k-points, spin-polarised, light settings): 67 s on 16 vCPUs (AMD EPYC).", "r²SCAN+rVV10 single point, 4 runs (12 atoms, spin-polarised, light settings): from 2.0 min to 3.1 min (both of those: 64 k-points) on 4 vCPUs, summing to 10 min.", "r²SCAN+rVV10 single point with band energies (12 atoms, 288 k-points, bands at 96 k-points, spin-polarised): 4.2 min on 4 vCPUs (Intel Xeon).", "r²SCAN+rVV10 single point with density of states (12 atoms, 50 k-points, 400-point k-mesh for the density of states, spin-polarised): 78 s on 4 vCPUs (Intel Xeon).", "r²SCAN+rVV10+SOC single point with density of states (12 atoms, 50 k-points, 400-point k-mesh for the density of states): 20 min on 4 vCPUs (Intel Xeon).", "Together these used 4.9 vCPU-hours."]}}